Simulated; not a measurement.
{"formula": "Ca3Zn9Al2", "space_group": "Immm", "property": "surface energy and work function", "of": {"face": "(0 0 1)", "termination": "Ca, with 2 Zn at 0.52 Å beneath it as cut"}, "method": {"name": "r²SCAN on a slab", "program": "dft", "known_error": "In our r²SCAN tests, work functions were 0.2 eV too low on average and up to 0.7 (37 faces of 16 crystals), and five elements' mean surface energies within 21% of measurement; compounds' are untested."}, "notes": ["The surface stress is rough: in our test on one face of a metal, it went from 0.8 to 1.9 N/m with the mesh and the thickness.", "The cut breaks 30.3 Ca–Zn (3.03 to 3.34 Å) and 10.1 Zn–Zn (2.72 Å) bonds per nm², for the two new faces together.", "The slab is bare and stoichiometric. A learned potential (PET-OMat) chose its cut and starting positions, from which r²SCAN relaxed it. A reconstruction may have been missed, and no other thickness was tried."], "values": {"surface_energy_J_per_m2": 0.98, "work_function_eV": 3.21, "tensile_surface_stress_averaged_over_directions_N_per_m": 1.0, "outer_atoms_move_out_from_slab_middle_A": {"Ca": 0.05}}, "structure": {"cell": {"a": 4.305, "b": 9.193, "c": 12.926}, "sites": [["Ca", "2a", 0, 0, 0], ["Ca", "4i", 0, 0, 0.2954], ["Zn", "2d", 0.5, 0, 0.5], ["Zn", "8l", 0, 0.2821, 0.1324], ["Zn", "8l", 0, 0.3587, 0.3355], ["Al", "4h", 0, 0.1935, 0.5]], "relaxed_in": "r²SCAN", "starting_structure": "a calculated one from the Alexandria database", "slab": {"atoms": 28, "thickness_A": 12.9, "surface_cell": {"a": 4.31, "b": 9.19, "gamma": 90.0}}}, "ground_state": {"method": "r²SCAN", "program": "dft", "energy_above_hull_meV_per_atom": 18, "magnetic_order": "none"}, "run_times": {"this_property": ["The learned potential PET-OMat, first guess at the structure, which DFT may not use (14 atoms): 8 s on 4 vCPUs (AMD EPYC).", "The learned potential PET-OMat, screening and relaxations of candidate slabs, 4 runs (at most 112 atoms): from 40 s (1 face) to 4.8 min (13 faces) on 16 vCPUs, summing to 7.8 min.", "r²SCAN relaxation in a fixed cell, 4 runs (cell with vacuum): from 36 s (70 atoms, 12 k-points, 5 steps) to 63 s (56 atoms, 25 k-points, 5 steps) on 16 vCPUs, summing to 3.0 min.", "r²SCAN single point, 8 runs: from 31 s (14 atoms, 819 k-points) to 65 s (28 atoms, 78 k-points, cell with vacuum) on 16 vCPUs, summing to 6.6 min.", "Together these used 4.7 vCPU-hours.", "These runs were for 4 cuts of its faces together."]}}